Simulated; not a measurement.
{"formula": "In3AlSb4", "space_group": "I-42m", "property": "point defect", "of": {"defect": "interstitial H"}, "method": {"name": "DD-RSH-CAM supercell at one k-point, with the atoms held where r²SCAN+rVV10 left them after a search in PBEsol, and corrected for its size", "program": "Our DFT code for the hybrid's energies, with VASP 6.6.1 for the search and the defect's orbitals, our DFT code for the band gap and the permittivities, and pydefect 0.10.1 for the correction", "known_error": "Hydrogen's levels were 0.13 eV from measured ones on average in eight semiconductors. Those checks against measurement, and any on this hybrid's levels in the notes, took its energies from VASP, and weren't repeated with our DFT code's, which are used here."}, "notes": ["Charges from +1 to −1 were calculated, in a supercell of 48 atoms whose images lie 12.0 Å apart. There, at one mean-value k-point, away from Γ, VASP relaxed eleven defect structures with PBEsol, and then, with r²SCAN+rVV10, the best at each charge that the defect held. A relaxation stops, often at its first step in the second functional, once it is predicted to gain under 4 meV more in the first or 8 meV in the second, and that gain is counted. One that runs out of steps may have up to 50 meV left. The size correction (after Kumagai and Oba) uses a static permittivity of 15.1 to 15.2 by axis.", "Only its likeliest places were calculated, so a lower one may have been missed. Only the nearest neighbours are listed, so longer bonds may be left out.", "The remaining notes are on the crystal's structure and ground state.", "Without spin–orbit coupling, a narrow gap in r²SCAN+rVV10 of a compound of Sb, Te, Hg or Tl can be too wide as well as too narrow.", "With spin–orbit coupling a gap in r²SCAN+rVV10 is usually too narrow, so it needn't be nearer the real one than the gap without."], "structure": {"cell": {"a": 6.425, "c": 12.845}, "sites": [["In", "2a", 0, 0, 0], ["In", "4d", 0, 0.5, 0.25], ["Al", "2b", 0, 0, 0.5], ["Sb", "8i", 0.2395, 0.2395, 0.3792]], "relaxed_in": "r²SCAN+rVV10", "starting_structure": "a guess, made by putting other elements into another crystal's structure, and relaxing or resizing it with learned potentials"}, "values": {"host_band_gap_eV": 0.91, "stable_charges": [1, -1], "transition_levels": [{"charges": "+1/-1", "above_valence_band_eV": 0.48, "below_conduction_band_eV": 0.43}]}, "ground_state": {"method": "r²SCAN+rVV10", "program": "our DFT code", "energy_above_hull_meV_per_atom": 1, "magnetic_order": "none"}, "notes_on_the_results": {"notes": ["VASP then ran DD-RSH-CAM on three of the defect's structures and on the perfect cell, with the atoms held. Those are the states that were stable in r²SCAN or might become so, and the hybrid hasn't tested any other charge. The valence-band top is the perfect cell's highest level, moved by r²SCAN's step from its k-point to the true top, and the gap of 0.9 eV is DD-RSH-CAM's by our DFT code. These values leave out spin–orbit coupling, which narrows the ground state's gap by 0.22 eV. DD-RSH-CAM's share of exact exchange falls from 100% at short range to 8% at long range, which is the inverse of the crystal's electronic permittivity, and is half way between at 0.4 Å. Our DFT code then ran each of VASP's DD-RSH-CAM supercells again, with its own PAW files, starting from VASP's spins, and sought no other spin. The hybrid's energies and forces, the potentials for its size corrections and the perfect cell's levels are all our DFT code's. VASP's runs give only the shapes and heights of the defect's orbitals, which decide whether a state counts, and the atoms' shares of the spin.", "As the Fermi level rises through the gap, the defect's charge goes from +1 to −1. (+1/−1) lies 0.48 eV above the valence-band top and 0.43 eV below the conduction-band bottom. It takes more than one electron at once (negative U), and there the charge 0 lies 0.43 eV higher by a hydrogen-like estimate.", "Counting from the valence-band top, the study from r²SCAN+rVV10's energies, in HSE06's gap of 0.8 eV, has (+1/−1) at 0.38 eV. That puts (+1/−1) 0.45 eV below HSE06's conduction-band bottom.", "At a charge of +1, it has 1 Sb at 1.71 Å and 1 In at 1.99 Å. At a charge of −1, it has 1 Al at 1.63 Å, and one Al atom has moved 0.9 Å towards it."]}, "run_times": {"this_property": ["Our DFT code, r²SCAN DFPT permittivity and Born charges with their ground state (8 atoms, 147 k-points, further k-points of its own for the field's response): 44 s on 16 vCPUs (AMD EPYC).", "Our DFT code, RPA@r²SCAN dielectric matrix at one q-point with its ground state (8 atoms, 4 k-points, 1,106 empty bands, 150 eV screening cutoff): 33 s on 16 vCPUs (AMD EPYC).", "Our DFT code, DD-RSH-CAM single point (8 atoms, 75 k-points): 65 s on 16 vCPUs (AMD EPYC).", "Our DFT code, DD-RSH-CAM's screened stand-in single point with band energies (8 atoms, 75 k-points, bands at 1 k-point): 87 s on 16 vCPUs (AMD EPYC).", "Our DFT code, r²SCAN single point, 2 runs (8 atoms): 7 s (32 k-points) and 11 s (147 k-points) on 4 vCPUs (AMD EPYC).", "Our DFT code, r²SCAN single point with band energies, 3 runs (8 atoms): from 11 s (5×5×5 k-mesh, bands at 3 k-points) to 20 s (5×5×5 k-mesh, bands at 61 k-points) on 4 vCPUs, summing to 48 s.", "Our DFT code, HSE06 single point with band energies (8 atoms, 75 k-points, bands at 1 k-point): 52 s on 16 vCPUs (AMD EPYC).", "Our DFT code, r²SCAN DFPT Γ-point phonons, permittivity and Born charges with their ground state (8 atoms, 147 k-points, further k-points of its own for the field's response): 71 s on 16 vCPUs (AMD EPYC).", "pydefect, finite-size charge corrections, 15 runs: 2 to 3 s each on 4 vCPUs, summing to 38 s.", "Our DFT code, DD-RSH-CAM single point of a supercell, 4 runs (1 k-point): from 3.5 min (49 atoms) to 12 min (48 atoms) on 4 vCPUs (Intel Xeon), summing to 32 min.", "Its runs, timed or not, include those on the perfect crystal, and the semilocal search for the defect's structures."]}}